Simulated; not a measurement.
{"material": "amorphous Hf₆₇Al₂₂Ti₁₁ oxide", "family": "amorphous high-κ oxides", "design": {"base": "Hf", "second": "Al", "second_percent": 22, "third": "Ti", "third_percent": 11, "fourth": null, "fourth_percent": 0, "nitrogen": 0}, "nominal_atomic_percent": {"Al": 7.61, "Hf": 23.18, "O": 65.4, "Ti": 3.81}, "method": "One cell of this glass, which learned potentials quenched from the melt and DFT then relaxed. One cell's values scatter about the glass's. Springs kept the hot anions from pairing. So fast a quench leaves more disorder than a real glass has, and the composition may really crystallise or unmix. VASP then calculated the cells in r²SCAN+rVV10 at one k-point, without spin. A learned potential proposes how the ions follow a strain or a field, and directions in which it slides are pinned. That can leave one cell's modulus a fifth too high. The moduli are Voigt's averages, an upper bound. Neighbours are counted within 1.32 times the cation's usual distance to its three nearest anions, and their means are over the cations. The mean bond length averages each kind of bond's median. The formation energy is from the elements' crystals and molecules, with no correction. The electrons' responses are plain r²SCAN's. The spectrum is of independent electrons on a finer mesh, with the empty bands raised by HSE06's shift. Tauc's line is fitted where α is 30,000 to 200,000 per cm, and no gap is given where it ends well below the cells' lowest transitions. The index is at 633 nm, from ε∞ in a finite field, with that spectrum's dispersion.", "check_against_measurements": {"summary": "Against measurements on dense films and bulk glasses of oxides and oxynitrides, this method's mean error, and its root-mean-square error in a change, were: density 1% low and 5% (45 cases); Young's modulus 18% low and 21% (29 cases); index 1% high and 3% (34 cases); dielectric constant κ 3% low and 37% (76 cases); Tauc gap 13% low and 23% (31 cases, and 1 with no value). Over amorphous materials of all sorts, they were 1% high and 2% for 50 bond lengths, and 1% high and 13% for 53 coordination numbers. No formation energy or thermal conductivity was compared.", "properties": {"density": {"bar": "met", "least_change_taken_as_resolved": "12%"}, "Young's modulus": {"bar": "missed, with an error in a change of 21% (23% among films), against a bar of 11% and 64% for predicting no change", "least_change_taken_as_resolved": "26%"}, "refractive index": {"bar": "missed, with an error in a change of 4.1% among films, against a bar of 3.5% and 19% for predicting no change", "least_change_taken_as_resolved": "7%"}, "dielectric constant κ": {"bar": "missed, with an error in a change of 37% (45% among films), against a bar of 15% and 90% for predicting no change", "least_change_taken_as_resolved": "57%"}, "Tauc gap": {"bar": "missed, with an error in a change of 23%, against a bar of 9% and 39% for predicting no change", "least_change_taken_as_resolved": "26%"}, "mean bond length": {"bar": "missed, with an error in a change of 2.7% among films, against a bar of 2% and 22% for predicting no change", "least_change_taken_as_resolved": "4%"}, "mean coordination number": {"bar": "missed, with an error in a change of 13% (15% among films), against a bar of 10% and 69% for predicting no change", "least_change_taken_as_resolved": "17%"}}}, "atoms_in_the_cell": {"Al": 8, "Hf": 24, "O": 68, "Ti": 4}, "density_g_per_cm3": 7.792, "youngs_modulus_gpa": 127.658, "mean_coordination": 5.972, "mean_bond_length_angstrom": 2.035, "formation_energy_ev_per_atom": -3.568, "static_dielectric_constant": 20.763, "refractive_index": 2.051, "tauc_gap_ev": 4.343, "bulk_modulus_gpa": 133.929, "shear_modulus_gpa": 47.593, "electronic_dielectric_constant": 4.081, "hse06_gap_between_levels_at_gamma_ev": 4.496, "failures": [], "structure_from_the_learned_potential": {"cubic_cell_side_angstrom": 10.724, "positions_angstrom": {"Al": [[8.593, 8.353, 7.078], [5.947, 4.086, 7.658], [9.158, 6.77, 4.179], [5.837, 10.172, 2.162], [1.008, 1.278, 8.739], [1.881, 7.351, 4.513], [7.239, 6.332, 5.93], [0.547, 9.311, 6.487]], "Hf": [[5.875, 1.161, 6.064], [9.058, 0.902, 6.979], [0.79, 2.737, 5.57], [1.071, 10.277, 3.223], [4.275, 3.226, 4.051], [0.664, 5.435, 2.604], [9.563, 7.759, 1.159], [8.787, 2.937, 9.992], [2.602, 4.878, 7.058], [7.038, 2.03, 2.01], [7.334, 5.239, 2.149], [10.314, 2.388, 2.541], [8.561, 9.894, 4.17], [7.684, 5.982, 9.679], [2.035, 8.055, 1.085], [7.978, 3.558, 5.145], [10.24, 5.838, 7.553], [5.058, 6.926, 3.9], [3.068, 1.228, 1.263], [3.983, 8.239, 6.567], [7.156, 10.681, 9.727], [1.08, 4.338, 10.012], [4.157, 6.34, 9.561], [3.966, 1.779, 8.924]], "O": [[3.636, 7.778, 8.4], [4.15, 1.322, 4.927], [3.569, 8.162, 4.497], [9.786, 10.07, 5.883], [9.364, 5.914, 2.528], [5.688, 7.303, 5.87], [2.697, 9.944, 1.908], [9.351, 7.238, 9.751], [3.28, 3.101, 2.337], [0.243, 6.529, 4.335], [0.983, 8.677, 10.184], [4.493, 5.17, 7.889], [5.488, 0.433, 8.797], [5.022, 2.608, 7.373], [0.141, 2.461, 9.818], [5.478, 4.903, 10.419], [7.313, 4.144, 8.76], [6.253, 2.512, 4.468], [0.976, 8.901, 4.725], [5.842, 3.69, 2.171], [5.623, 8.558, 2.698], [8.99, 2.035, 1.131], [0.166, 10.418, 8.232], [2.262, 6.755, 2.783], [8.313, 7.942, 5.408], [7.561, 2.288, 6.705], [0.541, 6.525, 0.834], [9.806, 4.673, 9.118], [9.114, 9.568, 0.037], [8.208, 9.636, 8.164], [0.393, 3.884, 1.246], [6.044, 7.236, 9.708], [7.161, 6.132, 4.008], [8.277, 3.469, 3.073], [0.381, 8.807, 2.049], [4.664, 10.182, 6.425], [1.354, 5.833, 8.557], [4.2, 2.571, 0.027], [0.038, 1.955, 7.286], [2.755, 3.469, 5.571], [0.525, 3.722, 3.786], [4.968, 0.934, 2.046], [4.35, 5.147, 4.287], [1.264, 1.356, 2.138], [3.949, 7.742, 0.426], [7.578, 6.979, 0.945], [9.937, 0.348, 3.253], [2.407, 0.901, 10.041], [2.435, 3.469, 8.729], [6.567, 4.699, 6.165], [2.472, 6.646, 6.093], [5.403, 6.155, 1.957], [6.896, 1.699, 0.063], [7.277, 0.174, 2.88], [6.241, 9.608, 0.514], [8.956, 5.417, 5.616], [2.516, 1.238, 7.533], [0.583, 4.508, 6.545], [8.536, 1.271, 8.911], [8.012, 6.699, 7.626], [1.54, 0.837, 4.916], [2.276, 9.462, 6.723], [2.915, 5.165, 0.158], [8.112, 4.529, 0.428], [7.398, 10.679, 5.66], [10.371, 7.974, 7.362], [9.542, 2.217, 5.099], [8.806, 8.282, 3.038]], "Ti": [[2.964, 0.336, 6.051], [4.399, 4.193, 0.907], [10.181, 9.038, 9.363], [5.776, 7.766, 0.871]]}}, "structure_relaxed_by_dft": {"cubic_cell_side_angstrom": 10.719, "positions_angstrom": {"Al": [[8.594, 8.359, 7.073], [5.942, 4.089, 7.641], [9.159, 6.764, 4.173], [5.83, 10.17, 2.166], [1.0, 1.27, 8.73], [1.878, 7.346, 4.513], [7.243, 6.334, 5.928], [0.544, 9.315, 6.484]], "Hf": [[5.856, 1.154, 6.084], [9.042, 0.905, 6.967], [0.785, 2.738, 5.57], [1.076, 10.271, 3.216], [4.277, 3.221, 4.05], [0.668, 5.414, 2.611], [9.574, 7.753, 1.157], [8.787, 2.931, 9.991], [2.606, 4.873, 7.046], [7.02, 2.03, 2.006], [7.339, 5.238, 2.148], [10.291, 2.369, 2.54], [8.547, 9.884, 4.165], [7.696, 5.969, 9.674], [2.048, 8.039, 1.099], [7.963, 3.551, 5.144], [10.236, 5.842, 7.549], [5.059, 6.927, 3.899], [3.061, 1.231, 1.262], [3.981, 8.234, 6.565], [7.137, 10.692, 9.702], [1.066, 4.349, 10.012], [4.153, 6.342, 9.554], [3.936, 1.818, 8.909]], "O": [[3.633, 7.792, 8.41], [4.145, 1.317, 4.928], [3.565, 8.154, 4.5], [9.768, 10.051, 5.884], [9.365, 5.897, 2.531], [5.692, 7.304, 5.868], [2.707, 9.937, 1.913], [9.378, 7.219, 9.746], [3.266, 3.096, 2.339], [0.247, 6.524, 4.331], [1.006, 8.671, 10.186], [4.5, 5.183, 7.883], [5.499, 0.475, 8.738], [4.986, 2.636, 7.348], [0.146, 2.468, 9.801], [5.47, 4.906, 10.434], [7.288, 4.144, 8.764], [6.245, 2.516, 4.475], [0.975, 8.901, 4.718], [5.829, 3.695, 2.181], [5.635, 8.555, 2.705], [8.98, 2.022, 1.122], [0.17, 10.402, 8.216], [2.274, 6.741, 2.789], [8.311, 7.93, 5.406], [7.537, 2.298, 6.717], [0.552, 6.511, 0.838], [9.784, 4.672, 9.11], [9.149, 9.543, 0.045], [8.18, 9.632, 8.161], [0.379, 3.879, 1.238], [6.044, 7.217, 9.704], [7.168, 6.119, 4.011], [8.269, 3.456, 3.066], [0.39, 8.793, 2.051], [4.662, 10.17, 6.407], [1.355, 5.83, 8.548], [4.195, 2.573, 0.031], [0.031, 1.947, 7.282], [2.751, 3.463, 5.564], [0.511, 3.709, 3.784], [4.969, 0.946, 2.048], [4.343, 5.144, 4.286], [1.263, 1.352, 2.142], [3.958, 7.734, 0.429], [7.59, 6.978, 0.932], [9.932, 0.343, 3.259], [2.394, 0.914, 10.037], [2.45, 3.478, 8.726], [6.559, 4.706, 6.154], [2.464, 6.646, 6.099], [5.421, 6.168, 1.961], [6.885, 1.703, 0.053], [7.275, 0.177, 2.874], [6.238, 9.613, 0.514], [8.961, 5.403, 5.622], [2.505, 1.232, 7.526], [0.588, 4.49, 6.557], [8.537, 1.27, 8.903], [8.018, 6.698, 7.625], [1.522, 0.833, 4.919], [2.273, 9.454, 6.717], [2.908, 5.163, 0.156], [8.105, 4.518, 0.432], [7.397, 10.693, 5.648], [10.37, 7.973, 7.358], [9.527, 2.212, 5.099], [8.806, 8.269, 3.035]], "Ti": [[2.952, 0.33, 6.04], [4.388, 4.192, 0.917], [10.205, 9.018, 9.361], [5.793, 7.764, 0.865]]}}, "run_times": ["melt and quench on the learned potential PET-MAD-S 1.6 (with VASP's single points, to correct its pressure), 6 runs (101 to 104 atoms): 5,218 to 8,791 s each on 4 vCPUs (AMD EPYC).", "r²SCAN+rVV10 relaxation in VASP, 6 runs (101 to 104 atoms): 332 to 3,915 s each on 16 vCPUs (AMD EPYC).", "r²SCAN response to a field in VASP, 4 runs (101 to 104 atoms): 805 to 1,713 s each on 16 vCPUs (AMD EPYC, Intel Xeon).", "r²SCAN+rVV10 force constants in VASP, 4 runs (101 to 104 atoms): 644 to 1,142 s each on 16 vCPUs (AMD EPYC).", "r²SCAN+rVV10 elastic constants in VASP, 6 runs (101 to 104 atoms): 1,234 to 1,536 s each on 16 vCPUs (AMD EPYC, Intel Xeon).", "HSE06 levels in VASP, 4 runs (101 to 104 atoms): 154 to 357 s each on 16 vCPUs (AMD EPYC, Intel Xeon).", "r²SCAN optical spectrum in VASP, 4 runs (101 to 104 atoms): 533 to 831 s each on 16 vCPUs (AMD EPYC, Intel Xeon)."]}